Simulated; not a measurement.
{"formula": "RbMnNpO6", "space_group": "P312", "property": "refractive index and optical absorption", "method": {"name": "r²SCAN by independent particles, moved to HSE06's gap, without excitons, local fields, phonons or spin–orbit coupling", "program": "dft", "known_error": "We have no test on magnets, and in our tests on 54 other crystals with direct gaps over 1.2 eV, it missed the refractive index measured below the gap by 3% on average."}, "notes": ["The onsets share the error of HSE06's gap. In our tests on 44 magnetic insulators of 3d metals, HSE06 missed the measured gap, mostly an edge of absorption, by 0.7 eV on average, and was usually too wide.", "The remaining notes are on the crystal's structure and ground state.", "With spin–orbit coupling a gap in r²SCAN is usually too narrow, so it needn't be nearer the real one than the gap without.", "r²SCAN can choose the wrong magnetic order, or give one to a crystal that really has none."], "caution": "Some of these results are doubtful; see the notes after them.", "structure": {"cell": {"a": 5.241, "c": 6.304}, "sites": [["Rb", "1a", 0, 0, 0], ["Mn", "1d", "1/3", "2/3", 0.5], ["Np", "1f", "2/3", "1/3", 0.5], ["O", "6l", 0.0162, 0.3866, 0.6679]], "relaxed_in": "r²SCAN", "starting_structure": "a calculated one from the Alexandria database"}, "values": {"refractive_index_at_long_wavelengths": 2.05, "electronic_permittivity": 4.2, "refractive_index_at_589_nm": 2.14, "refractive_index_at_589_nm_by_polarisation": {"across c": 2.24, "along c": 1.91}, "birefringence_at_long_wavelengths": 0.283, "birefringence_at_589_nm": 0.338, "abbe_number": 15, "onset_of_direct_absorption_at_1_per_μm_eV": 2.94, "onset_above_band_gap_eV": 0.05, "onset_of_direct_absorption_at_10_per_μm_eV": 3.82, "direct_absorption_at_589_nm_per_μm": 0, "efficiency_of_an_ideal_solar_cell_0.5_μm_thick_by_direct_absorption_percent": 4.7}, "ground_state": {"method": "r²SCAN", "program": "dft", "energy_above_hull_meV_per_atom": 102, "magnetic_order": "antiferromagnetic"}, "notes_on_the_results": {"notes": ["Every transition is moved up by 1.89 eV, which makes the least direct gap 2.93 eV, as in HSE06. The band gap in HSE06 is 2.89 eV, and without phonons nothing is absorbed between the two.", "The transition across r²SCAN's least direct gap is forbidden or nearly so: its Kane energy 2|p|²/m is under 0.01 eV. No transition at that point up to 3.0 eV higher has a mean Kane energy of 1 eV.", "Some polarisation reaches 1 per μm at 2.93 eV, and at 3.69 eV all of them do, a spread of 0.76 eV. By axis, it is first reached at 2.93 eV across c and 3.54 eV along c. In between, the strongest absorption falls back to 1.5 per μm, at 3.47 eV.", "Up to 10 eV, the mean ε₂, smoothed by 0.1 eV, has 6 peaks, of which the lowest in energy and the most prominent are 0.37 at 3.1 eV, 5.1 at 5.2 eV, 4.9 at 6.2 eV and 4.8 at 7.9 eV.", "Sunlight (AM1.5G) offers 2.5 mA/cm² above the band gap of 2.89 eV, of which a film 500 nm thick on a mirror, with no reflection at its front, absorbs 2.0. With only the radiative loss of a perfect absorber with that gap, a film's efficiency would be 4.7%. That is as uncertain as the absorption near the edge.", "The shift exceeds the gap that it corrects, so the strength of the absorption near the edge is uncertain. Where that absorption is strong, the index is uncertain too, even at long wavelengths. In a magnet one shift for all transitions is crude, and those within an ion's own shell, which colour many such crystals, are missing. If p, d or f levels of Np form a band edge, spin–orbit coupling mixes them, which can brighten a weak or forbidden transition, though not one that parity forbids, and can shrink the spread between polarisations. r²SCAN misplaces the f levels of Np, so the transitions from or to them are unreliable.", "The order of its spins splits polarisations that the given structure makes alike, so the spread of the onsets is unsure, and the birefringence may owe something to that order.", "Spin–orbit coupling, which is left out, narrows the band gap by an estimated 0.26 eV, and may move the onsets by as much. The Abbe number would be lower, with the edge so near to blue light.", "The remaining notes are on the crystal's structure and ground state.", "Without a U, the gap in r²SCAN of a compound with moments on an open d shell can be several times too narrow."]}, "run_times": {"this_property": ["HSE06 single point with band energies (18 atoms, 30 k-points, bands at 5 k-points, spin-polarised): 12 min on 16 vCPUs (Intel Xeon).", "r²SCAN single point with independent-particle optics, 2 runs (18 atoms, 144 k-points, spin-polarised): 1.7 min (1 k-point for the optics, 59 empty bands) and 15 min (95 empty bands, k·p interpolation between the k-points) on 16 vCPUs (Intel Xeon).", "Together these used 7.8 vCPU-hours."]}}